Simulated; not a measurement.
{"formula": "RbNpO3", "space_group": "Pm-3m", "property": "magnetic ground state among collinear orders", "method": {"name": "r²SCAN+U (U = 1 eV on Np)", "program": "dft", "known_error": "Our tests don't give its error for the magnetic order of a compound of Np or Pu, and it can choose the wrong order, or give one to a crystal that really has none."}, "notes": ["The moments are spins alone, and a site's is that within a sphere whose radius is about 0.4 of its atom's shortest bond.", "The values with spin–orbit coupling rest on a further run, with no atom moved and the spins started along c. All the others leave it out. A small change in an actinide's spin doesn't show that the coupling matters little.", "The moments on neptunium are the spins alone, without the orbital moment, which opposes the spin and is usually as large or larger. The real moments on neptunium, and their order, may be quite different, or they may vanish.", "With spin–orbit coupling a gap in r²SCAN+U is usually too narrow, so it needn't be nearer the real one than the gap without."], "caution": "Some of these results are doubtful; see the notes after them.", "values": {"magnetic_order": "antiferromagnetic", "kind_of_order_is_decided_in_this_method": true, "net_moment_μB_per_formula_unit": 0.0, "site_moments_μB": {"Np": [1.88, -1.88]}, "with_spin_orbit": {"sizes_of_spin_moments_μB": {"Np": 1.73}}, "without_it_on_the_same_k_points": {"sizes_of_spin_moments_μB": {"Np": 1.88}}, "list_of_orders": [{"order": "the ground state's order (spins opposed in all of the Np–Np pairs at 4.31 Å)", "energy_meV_per_magnetic_atom": -13.3}, {"order": "spins opposed in 2/3 of the Np–Np pairs at 4.31 Å", "energy_meV_per_magnetic_atom": -8.0}, {"order": "spins opposed in half of the Np–Np pairs at 4.31 Å", "energy_meV_per_magnetic_atom": -4.9}, {"order": "spins opposed in 1/3 of the Np–Np pairs at 4.31 Å", "energy_meV_per_magnetic_atom": -3.7}, {"order": "parallel spins", "energy_meV_per_magnetic_atom": 0}]}, "structure": {"cell": {"a": 4.313}, "sites": [["Rb", "1a", 0, 0, 0], ["Np", "1b", 0.5, 0.5, 0.5], ["O", "3c", 0, 0.5, 0.5]], "relaxed_in": "r²SCAN+U (U = 1 eV on Np)", "starting_structure": "a calculated one from the Materials Project"}, "ground_state": {"method": "r²SCAN+U", "program": "dft", "energy_above_hull_meV_per_atom": 59}, "notes_on_the_results": {"notes": ["By their coarse meshes of k-points, the list's energies can be several meV off.", "Spins are opposed in all of the Np–Np pairs at 4.31 Å and in none at 6.10 Å. The spins form alternating (111) layers, 2.5 Å apart. The pairs that O bridges at over 140° are Np–O–Np at 4.31 Å (180°), all opposed.", "This is the lowest state found from six collinear starts. The list's distances and energies, per Np, are from rougher runs with fewer k-points, on the structure relaxed from parallel spins. With the two compared states relaxed and with the full k-points, this state lies 13.5 meV per Np below parallel spins. The list leaves out the state without moments, which lies at +730.", "An order of the f orbitals strains the crystal by up to 0.9%, which is averaged out in the structure that is given.", "The electrons with a U may settle in several states, and this is the lowest that a search found in this cell. The orbitals with a U have less symmetry than the starting structure, and the atoms were free to follow. A run that starts from free atoms' orbitals, with high parallel spins, ends instead in a metal. That lies 94 meV per atom above the lowest state that a search of the orbitals finds, with both on a starting guess that a learned potential had relaxed and DFT hadn't."]}}